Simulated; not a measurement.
{"formula": "HfMn2Pt9", "space_group": "P4/mmm", "property": "vacancy", "of": {"defect": "Pt vacancy", "site": ["Pt", "1c", 0.5, 0.5, 0], "charge": 0}, "method": {"name": "r²SCAN supercell, relaxed in a fixed cell", "program": "dft", "known_error": "In 25 pure metals the vacancy's energy was 0.3 eV from the measured one on average and up to 1.1 eV off; no alloy or metallic compound was checked, and of magnetic compounds only two oxides, whose O vacancies were 0.3 and 0.9 eV too high."}, "notes": ["It is in a ferromagnetic supercell of 96 atoms that repeats every 11.2 Å.", "In the compound the chemical potential of Pt is at most its element's, and wherever it is lower, the vacancy costs less by as much.", "An element's sites are numbered in the order in which the structure lists them.", "The values leave out spin–orbit coupling.", "The remaining notes are on the crystal's structure and ground state.", "r²SCAN can give a metal moments that are too large, or that the real one lacks, and can choose the wrong order."], "structure": {"cell": {"a": 3.948, "c": 11.817}, "sites": [["Hf", "1a", 0, 0, 0], ["Mn", "2g", 0, 0, 0.3385], ["Pt", "1c", 0.5, 0.5, 0], ["Pt", "2e", 0, 0.5, 0.5], ["Pt", "2h", 0.5, 0.5, 0.3348], ["Pt", "4i", 0, 0.5, 0.17]], "relaxed_in": "r²SCAN", "starting_structure": "a calculated one from the Alexandria database"}, "values": {"formation_energy_with_its_atom_put_in_its_element_eV": 1.71, "the_same_with_no_atom_moved_eV": 1.96, "element_as": "fcc Pt (space group Fm-3m)", "change_of_net_moment_muB": -0.3}, "ground_state": {"method": "r²SCAN", "program": "dft", "energy_above_hull_meV_per_atom": 8, "magnetic_order": "ferromagnetic"}, "notes_on_the_results": {"notes": ["Of the sites that DFT relaxed, the cheapest is Pt1.", "Relaxing moves the nearest atoms: 4 Hf by 0.09 Å inwards; 8 Pt by 0.04 Å inwards.", "A learned potential (PET-OMat) gave DFT its first guesses, and found no other low minimum by pushing the atoms around this vacancy. Also relaxed: Pt2, 0.05 eV higher (its largest move is Mn's 0.11 Å); Pt3, 0.17 eV higher (its largest move is Mn's 0.06 Å); Pt4, 0.18 eV higher (its largest move is Mn's 0.08 Å). Part of that comparison is only on the relaxation's coarser k-points."]}, "run_times": {"this_property": ["The learned potential PET-OMat, relaxations of a supercell with a vacancy (95 atoms, 4 defect positions): 54 s on 16 vCPUs (AMD EPYC).", "r²SCAN relaxation in a fixed cell, 5 runs (3×3×3 k-mesh, spin-polarised): from 2.9 min to 9.7 min (both of those: 95 atoms, 4 steps) on 16 vCPUs, summing to 25 min.", "r²SCAN single point, 7 runs (spin-polarised): from 23 s (12 atoms, 768 k-points) to 15 min (95 atoms, 96 k-points) on 16 vCPUs, summing to 44 min.", "r²SCAN single point (12 atoms, 216 k-points, spin-polarised): 38 s on 4 vCPUs (Intel Xeon).", "Together these used 19 vCPU-hours.", "Its runs, timed or not, include those on the perfect crystal, but not any shared ones behind its element's energy."]}}